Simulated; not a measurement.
{"formula": "Y5ZrIr6", "space_group": "Immm", "property": "electric field gradients and quadrupole couplings", "method": {"name": "r²SCAN", "program": "dft", "known_error": "These runs use's own PAW data, which differ from the ground state's."}, "notes": ["The gradients are for atoms at rest. Vzz is the tensor's principal value of largest size. A coupling is the size of eQVzz/h, for the isotope's tabulated quadrupole moment Q (Stone, IAEA, INDC(NDS)-0833, 2021). A site's number counts its element's sites in the structure's order.", "Spin–orbit coupling is left out, which can move the gradients at and beside Ir. In our tests it moved some heavy elements' by next to nothing, and Bi's in Bi₂Se₃ by over half."], "caution": "Some of these results are doubtful; see the notes after them.", "values": {"sites": {"Y1": {"Vzz_1e21_V_per_m2": -4.64, "asymmetry": 0.62}, "Y2": {"Vzz_1e21_V_per_m2": -1.76, "asymmetry": 0.6}, "Y3": {"Vzz_1e21_V_per_m2": -3.0, "asymmetry": 0.07}, "Zr": {"Vzz_1e21_V_per_m2": -2.25, "asymmetry": 0.19, "isotope": "91Zr", "quadrupole_coupling_size_MHz": 9.59, "highest_NQR_line_MHz": 2.86}, "Ir1": {"Vzz_1e21_V_per_m2": -4.31, "asymmetry": 0.9, "Vzz_axis": "along a", "isotope": "191Ir", "quadrupole_coupling_size_MHz": 85.0, "highest_NQR_line_MHz": 47.9}, "Ir2": {"Vzz_1e21_V_per_m2": 4.71, "asymmetry": 0.35, "Vzz_axis": "at 59° to its shortest bond (to Zr)", "isotope": "191Ir", "quadrupole_coupling_size_MHz": 92.9, "highest_NQR_line_MHz": 47.4}}}, "structure": {"cell": {"a": 4.722, "b": 7.035, "c": 14.141}, "sites": [["Y", "2a", 0, 0, 0], ["Y", "4i", 0, 0, 0.3302], ["Y", "4j", 0.5, 0, 0.1643], ["Zr", "2d", 0.5, 0, 0.5], ["Ir", "4h", 0, 0.231, 0.5], ["Ir", "8l", 0, 0.2595, 0.1609]], "relaxed_in": "r²SCAN", "starting_structure": "a guess, made by putting other elements into another crystal's structure, and relaxing or resizing it with learned potentials"}, "ground_state": {"method": "r²SCAN", "program": "dft", "energy_above_hull_meV_per_atom": 21, "magnetic_order": "none"}, "notes_on_the_results": {"notes": ["At Ir1, a coarser mesh of k-points changes the gradient by 7%.", "At Ir2, a coarser mesh of k-points changes the gradient by 5%.", "By Löwdin's projections in the DFT code, Ir1's d orbitals hold 8.11 electrons, and dxy + dx²−y² − (dxz + dyz)/2 − dz² is +0.08, with z along the axis of Vzz; Ir2's d orbitals hold 8.13 electrons, and dxy + dx²−y² − (dxz + dyz)/2 − dz² is −0.07, with z along the axis of Vzz. These counts move charge from anions to cations, so they compare only between sites with like neighbours, and to about 0.03 electron. A positive imbalance makes Vzz more positive, but uneven p orbitals, which aren't counted, often outweigh it.", "The gradient at Ir1 and Ir2 is less sure than the known error says.", "At Y1, Y2, Y3 and Zr, a coarser mesh of k-points may change the gradient by up to a quarter, or by 0.04 × 10²¹ V/m² where it is small.", "Where the asymmetry is near 1, Vzz's sign and axis say little."]}, "run_times": {"this_property": ["r²SCAN single point with electric field gradients (12 atoms, 960 k-points): 2.9 min on 4 vCPUs (Intel Xeon).", "r²SCAN single point with electric field gradients on a coarser k-mesh as a check (12 atoms, 432 k-points): 74 s on 4 vCPUs (Intel Xeon).", "r²SCAN single point (12 atoms, 432 k-points): 18 s on 16 vCPUs (Intel Xeon).", "Together these used 21 vCPU-minutes."]}}